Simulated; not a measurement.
{"formula": "MgBe2S3", "space_group": "Cc", "property": "doping limits", "method": {"name": "r²SCAN supercells of the charged native defects, at one k-point, corrected for their size, and set against HSE06's band edges", "program": "VASP 6.6.1, with our DFT code for the band edges and the permittivity, and pydefect 0.10.1 for the correction", "known_error": "Where two crystals' limits differed by 0.75 eV or more, the one with the lower value had reached the higher measured carrier density in 26 of 26 p-type pairs, mostly against three oxides, and 36 of 47 n-type ones, and in wide gaps the limits can be too hopeful by 0.7 eV or more."}, "notes": ["The limits are from vacancies of Mg, Be and S; interstitial Mg, Be and S; the antisites S on Mg, S on Be, Mg on S and Be on S. Net charges are in brackets, with any spin. With its electrons paired, each is taken at its usual charges, or, if it has none, at growing charges of both signs, up to one that is too great for it, and beyond 4 only as far as its ions' full charges lead. Unpaired electrons are tried where one of those states has a level for them. A listed state needn't be the defect's stable one anywhere in the gap, and at a high charge may include carriers that the host traps beside it. The supercell has 48 atoms, and its images lie 9.5 Å apart. There, at one mean-value k-point, away from Γ, VASP relaxed 116 defect structures with PBEsol, and then, with r²SCAN, each defect's best at each charge that it held. A relaxation stops, often at its first step in the second functional, once it is predicted to gain under 4 meV more in the first or 8 meV in the second, and that gain is counted. One that runs out of steps may have up to 50 meV left. The size correction (after Kumagai and Oba) uses a static permittivity of 7.2 to 7.5 by axis.", "A limit is the Fermi level at which the first of these native defects costs nothing, and says nothing of whether a dopant dissolves or is shallow.", "The remaining notes are on the crystal's structure and ground state.", "The gap in r²SCAN is typically 20 to 30% too narrow, by our tests."], "caution": "Some of these results are doubtful; see the notes after them.", "structure": {"cell": {"a": 6.264, "b": 10.977, "c": 6.203, "beta": 108.31}, "sites": [["Mg", "4a", 0, 0.0883, 0], ["Be", "4a", 0.0028, 0.4168, 0.994], ["Be", "4a", 0.4956, 0.243, 0.9931], ["S", "4a", 0.3538, 0.3978, 0.0944], ["S", "4a", 0.3583, 0.2302, 0.627], ["S", "4a", 0.4072, 0.0803, 0.1303]], "relaxed_in": "r²SCAN", "starting_structure": "a calculated one from the Alexandria database"}, "values": {"host_band_gap_eV": 4.12, "p_type_limit_above_valence_band_eV": 0.06, "n_type_limit_below_conduction_band_eV": 0.2, "growth_for_these_limits": "the best for each doping"}, "ground_state": {"method": "r²SCAN", "program": "our DFT code", "energy_above_hull_meV_per_atom": 66, "magnetic_order": "none"}, "notes_on_the_results": {"notes": ["Aligned by the mean electrostatic potential, HSE06's valence-band top lies 0.44 eV below r²SCAN's, and its conduction-band bottom 0.06 eV above r²SCAN's, whose gap is 3.61 eV with the supercell's settings. The chemical potentials are bounded by the crystal's competing phases, calculated in our DFT code with r²SCAN at 0 K. Any lower form of its own formula is ignored. These energies put the crystal 66 meV per atom above its competing phases of other formulas, so it is taken as level with them, which narrows the chemical potentials' range or fixes them. No growth is in equilibrium with so unstable a crystal. Its own atoms' chemical potentials are on average 0.07 eV higher than those that are used, and one element's may be many times that, which could shift a limit either way.", "p-type limit: 0.06 eV, counted from the valence-band top into the gap. With the Fermi level there, interstitial Be (2+) costs nothing. The mean of this limit and that from DD-RSH-CAM's edge is too near zero to tell whether p-type doping is hindered. This is with chemical potentials, counted from the elements at 0 K, of −3.35 eV for Mg, −2.44 eV for Be and 0.00 eV for S, in equilibrium with elemental S, solid BeS from the Materials Project and solid MgS from the Materials Project.", "In that growth, with the Fermi level at the valence-band top, the formation energies, in the order in which the donors would pin it, are −0.13 eV for interstitial Be (2+), 0.23 eV for the S vacancy (2+), 0.72 eV for S on Mg (3+, spin 1/2), 0.50 eV for S on Mg (2+), 1.08 eV for S on Mg (4+), 0.82 eV for S on Be (3+, spin 1/2), 1.18 eV for S on Be (4+), 0.60 eV for interstitial Mg (2+), 0.83 eV for S on Be (2+), 2.32 eV for Be on S (4+), 3.09 eV for Mg on S (4+), 0.92 eV for S on Mg (+, spin 1/2), 3.04 eV for Be on S (3+, spin 1/2), 3.14 eV for Mg on S (3+, spin 1/2), 1.40 eV for S on Be (+, spin 1/2), 3.94 eV for Mg on S (2+), 3.95 eV for Be on S (2+), 2.43 eV for the S vacancy (+, spin 1/2), 4.20 eV for interstitial Mg (+, spin 1/2), 6.43 eV for Be on S (+, spin 1/2) and 6.65 eV for Mg on S (+, spin 1/2). Where a defect costs more at a greater charge, by these energies it never takes that charge with the Fermi level in the gap. Interstitial Be (2+) has 4 S at 2.11 to 2.15 Å.", "n-type limit: 0.20 eV, counted from the conduction-band bottom into the gap. With the Fermi level there, the Mg vacancy (2−) costs nothing. This is with chemical potentials, counted from the elements at 0 K, of −0.91 eV for Mg, 0.00 eV for Be and −2.44 eV for S, in equilibrium with elemental Be, solid BeS from the Materials Project and solid MgS from the Materials Project.", "In that growth, with the Fermi level at the conduction-band bottom, the formation energies, in the order in which the acceptors would pin it, are −0.40 eV for the Mg vacancy (2−), −0.29 eV for the Be vacancy (2−), 3.98 eV for S on Be (4−), 4.72 eV for S on Mg (4−), 2.54 eV for the S vacancy (2−), 3.89 eV for the S vacancy (3−, spin 1/2), 4.18 eV for S on Be (3−, spin 1/2), 6.04 eV for Be on S (4−), 4.61 eV for Be on S (3−, spin 1/2), 4.79 eV for S on Mg (3−, spin 1/2), 3.20 eV for interstitial S (2−), 3.75 eV for Be on S (2−), 3.86 eV for S on Be (2−), 1.94 eV for the Mg vacancy (−, spin 1/2), 4.02 eV for S on Mg (2−), 8.19 eV for Mg on S (4−), 10.34 eV for Mg on S (5−, spin 1/2), 2.11 eV for the Be vacancy (−, spin 1/2), 6.42 eV for Mg on S (3−, spin 1/2), 2.35 eV for the S vacancy (−, spin 1/2), 5.12 eV for Mg on S (2−), 3.68 eV for Be on S (−, spin 1/2), 4.44 eV for interstitial S (−, spin 1/2), 4.68 eV for Mg on S (−, spin 1/2), 5.57 eV for S on Mg (−, spin 1/2) and 5.91 eV for S on Be (−, spin 1/2). Where a defect costs more at a greater charge, by these energies it never takes that charge with the Fermi level in the gap. For a lower form of S on Be (4−) there is only a rough estimate from PBEsol, by which it would pin the Fermi level later. Around the Mg vacancy (2−), its 4 nearest S (at first 2.40 to 2.43 Å away) move about 0.05 Å inwards.", "HSE06 often falls short in a gap this wide. DD-RSH-CAM, a hybrid whose exact exchange follows the crystal's screening in r²SCAN, puts the band edges 4.9 eV apart, by our DFT code and without spin–orbit coupling. With its edges in place of HSE06's, the same defects would give a p-type limit of 0.49 eV and an n-type limit of 0.53 eV. In our tests on four oxides and nitrides, published n-type limits lay within about 0.2 eV of DD-RSH-CAM's, and three p-type ones between the two hybrids'.", "A hole or an electron in a wide orbital that is made of a band's own states is taken to move with that band's edge from r²SCAN to HSE06. The formation energies above include that change, which is 0.06 eV for Mg on S (5−, spin 1/2)."]}, "run_times": {"this_property": ["Our DFT code, r²SCAN single point (12 atoms, 60 k-points): 6 s on 4 vCPUs (AMD EPYC).", "Our DFT code, HSE06 single point with band energies (12 atoms, 3×3×3 k-mesh, bands at 2 k-points): 29 s on 16 vCPUs (AMD EPYC).", "Our DFT code, r²SCAN single point with band energies (12 atoms, 108 k-points, bands at 4 k-points): 7 s on 16 vCPUs (Intel Xeon).", "Our DFT code, r²SCAN DFPT Γ-point phonons, permittivity and Born charges with their ground state (12 atoms, 60 k-points, further k-points of its own for the field's response): 31 s on 16 vCPUs (Intel Xeon).", "pydefect, finite-size charge corrections, 163 runs: 2 to 3 s each on 4 vCPUs, summing to 6.3 min.", "Our DFT code, r²SCAN DFPT permittivity and Born charges with their ground state (12 atoms, 60 k-points, further k-points of its own for the field's response): 15 s on 4 vCPUs (AMD EPYC 9R45).", "Our DFT code, RPA@r²SCAN dielectric matrix at one q-point with its ground state (12 atoms, 3 k-points, 845 empty bands, 150 eV screening cutoff): 11 s on 16 vCPUs (AMD EPYC).", "Our DFT code, DD-RSH-CAM single point (12 atoms, 3×3×3 k-mesh): 21 s on 16 vCPUs (Intel Xeon).", "Our DFT code, DD-RSH-CAM's screened stand-in single point with band energies (12 atoms, 3×3×3 k-mesh, bands at 2 k-points): 39 s on 16 vCPUs (AMD EPYC).", "Its runs, timed or not, include those on the perfect crystal, and any on an element, but not those behind its hull of competing phases."]}}